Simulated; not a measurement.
{"formula": "Ti2Rh2SbAs", "space_group": "Pm", "property": "point defect", "of": {"defect": "Sb vacancy", "site": ["Sb", "1b", 0.3691, 0.5, 0.6189]}, "method": {"name": "HSE06 supercell at one k-point, with the atoms held where r²SCAN left them after a search in PBEsol, and corrected for its size", "program": "VASP 6.6.1, with our DFT code for the band gap and the permittivities, and pydefect 0.10.1 for the correction"}, "notes": ["Each charge's spin was chosen at a k-point that splits degenerate levels, and in PBEsol unless another came close there, so a higher one may be the true one."], "caution": "Some of these results are doubtful; see the notes after them.", "values": {"host_band_gap_eV": 1.5, "stable_charges": [1, 0, -2, -3], "further_charges_may_be_stable": true, "transition_levels": [{"charges": "+1/0", "above_valence_band_eV": 0.58, "below_conduction_band_eV": 0.91}, {"charges": "0/-2", "above_valence_band_eV": 0.82, "below_conduction_band_eV": 0.68}, {"charges": "-2/-3", "above_valence_band_eV": 1.3, "below_conduction_band_eV": 0.19}]}, "structure": {"cell": {"a": 10.365, "b": 4.228, "c": 10.377, "beta": 109.5}, "sites": [["Ti", "1a", 0, 0, 0], ["Ti", "1a", 0.242, 0, 0.7521], ["Ti", "1a", 0.4932, 0, 0.4865], ["Ti", "1a", 0.7484, 0, 0.2462], ["Ti", "1b", 0.1203, 0.5, 0.363], ["Ti", "1b", 0.3678, 0.5, 0.1224], ["Ti", "1b", 0.6268, 0.5, 0.8768], ["Ti", "1b", 0.8684, 0.5, 0.6208], ["Rh", "1a", 0.2417, 0, 0.9986], ["Rh", "1a", 0.4967, 0, 0.7472], ["Rh", "1a", 0.7386, 0, 0.4892], ["Rh", "1a", 0.9984, 0, 0.2416], ["Rh", "1b", 0.1186, 0.5, 0.6287], ["Rh", "1b", 0.3684, 0.5, 0.3623], ["Rh", "1b", 0.6286, 0.5, 0.1279], ["Rh", "1b", 0.8779, 0.5, 0.8781], ["Sb", "1a", 0.4963, 0, 0.9988], ["Sb", "1a", 0.7474, 0, 0.7461], ["Sb", "1a", 0.9955, 0, 0.4949], ["Sb", "1b", 0.3691, 0.5, 0.6189], ["As", "1a", 0.2455, 0, 0.2447], ["As", "1b", 0.1212, 0.5, 0.8745], ["As", "1b", 0.6196, 0.5, 0.3692], ["As", "1b", 0.8733, 0.5, 0.1222]], "relaxed_in": "r²SCAN", "starting_structure": "a calculated one from the Open Quantum Materials Database"}, "ground_state": {"method": "r²SCAN", "program": "our DFT code", "energy_above_hull_meV_per_atom": 18, "magnetic_order": "none"}, "notes_on_the_results": {"notes": ["Charges from +3 to −3 were calculated, in a supercell of 72 atoms whose images lie 10.4 Å apart. There, at one mean-value k-point, away from Γ, VASP relaxed 19 defect structures with PBEsol, and then, with r²SCAN, the best at each charge that the defect held. A relaxation stops, often at its first step in the second functional, once it is predicted to gain under 4 meV more in the first or 8 meV in the second, and that gain is counted. One that runs out of steps may have up to 50 meV left. The size correction (after Kumagai and Oba) uses a static permittivity of 25 to 26 by axis. Of three sites it is on the one that is lowest at a charge of +1, by 0.15 and 0.15 eV in PBEsol. Its other charges were started only there, and on another site its levels may differ. Of the four sites that Sb has, only three were calculated.", "VASP then ran HSE06 on five of the defect's structures and on the perfect cell, with the atoms held. Those are the states that were stable in r²SCAN or might become so, and the hybrid hasn't tested any other charge. The valence-band top is the perfect cell's highest level, moved by r²SCAN's step from its k-point to the true top, and the gap of 1.5 eV is HSE06's by our DFT code. These values leave out spin–orbit coupling, which narrows the ground state's gap by 0.04 eV.", "As the Fermi level rises through the gap, the defect's charge seems to go from +1 to 0, then −2, then −3. (+1/0) lies 0.58 eV above the valence-band top and 0.91 eV below the conduction-band bottom. (0/−2) lies 0.82 eV above the valence-band top and 0.68 eV below the conduction-band bottom. It takes more than one electron at once, but there the charge −1 lies 0.01 eV higher, so near that a negative U isn't shown. (−2/−3) lies 1.30 eV above the valence-band top and 0.19 eV below the conduction-band bottom.", "Counting from the valence-band top, the study from r²SCAN's energies, in the same gap, has (+1/0) at 0.60 eV; (0/−1) at 0.86 eV; (−1/−2) at 0.93 eV; (−2/−3) at 1.24 eV.", "At a charge of +1, its 4 nearest Rh (at first 2.61 to 2.66 Å away) move about 0.15 Å inwards, and its 6 nearest Ti (at first 3.02 to 3.09 Å away) move about 0.05 Å outwards. At a charge of 0, with one unpaired electron and 67% of the atoms' spin on three Ti, its 4 nearest Rh (at first 2.61 to 2.66 Å away) move about 0.1 Å inwards, and its 6 nearest Ti (at first 3.02 to 3.09 Å away) move by under 0.05 Å on average. At a charge of −2, with three unpaired electrons and 78% of the atoms' spin on six Ti, its 4 nearest Rh (at first 2.61 to 2.66 Å away) move about 0.05 Å inwards, and its 6 nearest Ti (at first 3.02 to 3.09 Å away) move about 0.05 Å inwards. At a charge of −3, with two unpaired electrons and 82% of the atoms' spin on six Ti, its 4 nearest Rh (at first 2.61 to 2.66 Å away) move by under 0.05 Å on average, and its 6 nearest Ti (at first 3.02 to 3.09 Å away) move about 0.1 Å inwards.", "That near the conduction-band bottom, and at so high a charge, (−2/−3) may not lie in the gap at all, given the error of the correction for the cell's size.", "The study in r²SCAN has these doubts, which the hybrid hasn't tested. A separate search, for the crystal's doping limits, found this defect lower, with a formation energy at the valence-band top of 6.39 eV at a charge of −3 and 7.67 eV at −4, though perhaps on another site. So a stable charge or a level may be missing or wrong here.", "In r²SCAN another spin lay about as low at a charge of −1. The hybrid wasn't run with that spin, so such a charge may be more stable than it seems here.", "The remaining notes are on the crystal's structure and ground state.", "Without spin–orbit coupling, a narrow gap in r²SCAN of a compound of Sb, Te, Hg or Tl can be too wide as well as too narrow."], "on_the_method": {"known_error": "This sort of defect wasn't checked systematically, but donors' levels deeper than 0.1 eV were 0.3 eV from measured ones on average, and anion vacancies' 0.5 eV."}}, "run_times": {"this_property": ["Our DFT code, r²SCAN single point (24 atoms, 24 k-points): 48 s on 4 vCPUs (Intel Xeon).", "Our DFT code, HSE06 single point with band energies (24 atoms, 48 k-points, bands at 3 k-points): 10 min on 32 vCPUs (Intel Xeon).", "Our DFT code, r²SCAN single point with band energies (24 atoms, 48 k-points, bands at 4 k-points): 10 s on 16 vCPUs (AMD EPYC).", "Our DFT code, r²SCAN DFPT Γ-point phonons, permittivity and Born charges with their ground state (24 atoms, 60 k-points, further k-points of its own for the field's response): 14 min on 16 vCPUs (Intel Xeon).", "pydefect, finite-size charge corrections, 26 runs: 2 to 3 s each on 4 vCPUs, summing to 59 s.", "Its runs, timed or not, include those on the perfect crystal, and the semilocal search for the defect's structures."]}}